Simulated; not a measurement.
{"formula": "SrCu2GeSe4", "space_group": "I222", "property": "electric field gradients and quadrupole couplings", "method": {"name": "r²SCAN", "program": "dft", "known_error": "In our tests on 74 crystals, 83 quadrupole couplings of various elements lay typically 10% from the measured ones, and within 25% four times in five, though small ones can be far off."}, "notes": ["The gradients are for atoms at rest. Vzz is the tensor's principal value of largest size. A coupling is the size of eQVzz/h, for the isotope's tabulated quadrupole moment Q (Stone, IAEA, INDC(NDS)-0833, 2021).", "The remaining notes are on the crystal's structure and ground state.", "r²SCAN puts Cu's and Ag's filled d levels too high, so such a compound's gap is typically 0.6 to 1.1 eV too narrow, and can close."], "structure": {"cell": {"a": 6.567, "b": 7.32, "c": 8.049}, "sites": [["Sr", "2a", 0, 0, 0], ["Cu", "4j", 0, 0.5, 0.1637], ["Ge", "2c", 0, 0, 0.5], ["Se", "8k", 0.2125, 0.1836, 0.6707]], "relaxed_in": "r²SCAN", "starting_structure": "a calculated one from the Alexandria database"}, "values": {"sites": {"Sr": {"Vzz_1e21_V_per_m2": 1.87, "asymmetry": 0.78, "isotope": "87Sr", "quadrupole_coupling_size_MHz": 13.8, "highest_NQR_line_MHz": 2.19}, "Cu": {"Vzz_1e21_V_per_m2": -7.64, "asymmetry": 0.17, "Vzz_axis": "towards a neighbouring Se", "isotope": "63Cu", "quadrupole_coupling_size_MHz": 40.6, "highest_NQR_line_MHz": 20.4}, "Ge": {"Vzz_1e21_V_per_m2": 0.45, "asymmetry": 0.31, "isotope": "73Ge", "quadrupole_coupling_size_MHz": 2.12, "highest_NQR_line_MHz": 0.35}, "Se": {"Vzz_1e21_V_per_m2": 29.4, "asymmetry": 0.47}}}, "ground_state": {"method": "r²SCAN", "program": "dft", "energy_above_hull_meV_per_atom": 58, "magnetic_order": "none"}, "notes_on_the_results": {"notes": ["By Löwdin's projections, Cu's d orbitals hold 9.82 electrons, and dxy + dx²−y² − (dxz + dyz)/2 − dz² is +0.11, with z along the axis of Vzz. These counts move charge from anions to cations, so they compare only between sites with like neighbours, and to about 0.03 electron. A positive imbalance makes Vzz more positive, but uneven p orbitals, which aren't counted, often outweigh it.", "The remaining notes are on the crystal's structure and ground state.", "Another structure of this formula, one from the Materials Project in space group Ama2, lies 47 meV per atom below the crystal."]}, "run_times": {"this_property": ["r²SCAN single point with electric field gradients, 2 runs (8 atoms): 21 s (10×10×10 k-mesh) and 38 s (13×13×13 k-mesh) on 16 vCPUs (AMD EPYC).", "r²SCAN single point (8 atoms, 500 k-points): 51 s on 4 vCPUs (AMD EPYC).", "Together these used 19 vCPU-minutes."]}}